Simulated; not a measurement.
{"formula": "Rb2AgCuCl6", "space_group": "I4/mmm", "property": "magnetocrystalline anisotropy and orbital moments", "method": {"name": "r²SCAN with spin–orbit coupling, by second variation with a local stand-in for r²SCAN's exchange–correlation kernel in the spins' response", "program": "dft", "known_error": "On 20 ferromagnetic metals in our tests, given their measured structures and orders, it had the measured easy direction for 15 and the anisotropy constant within a factor of two for 10, but another order can reverse its sign."}, "notes": ["These values belong to the calculated collinear order, which may well not be the real one, and another order would have others.", "The finest k-mesh has 864 points, with 262 empty bands and a smearing of 0.1 eV.", "The remaining notes are on the crystal's structure and ground state.", "r²SCAN+U+rVV10 can choose the wrong magnetic order, or give one to a crystal that really has none."], "caution": "The crystal's structure or ground state is in some doubt; see the notes after the results.", "structure": {"cell": {"a": 6.956, "c": 10.167}, "sites": [["Rb", "4d", 0, 0.5, 0.25], ["Ag", "2a", 0, 0, 0], ["Cu", "2b", 0, 0, 0.5], ["Cl", "4e", 0, 0, 0.2382], ["Cl", "8h", 0.2671, 0.2671, 0]], "relaxed_in": "r²SCAN+U+rVV10 (U = 3 eV on Cu)", "starting_structure": "a calculated one from the Alexandria database"}, "values": {"anisotropy_constant_MJ_per_m3": null}, "ground_state": {"method": "r²SCAN+U+rVV10", "program": "dft", "energy_above_hull_meV_per_atom": 9, "magnetic_order": "antiferromagnetic"}, "notes_on_the_results": {"notes": ["None of the figures below is given as a value, since it is an oxide or a halide that comes out as a metal, which is often false and then spoils the anisotropy.", "Spin–orbit coupling is added to the collinear state by second variation. In r²SCAN the spin moments within atomic spheres are Ag ±0.06, Cu ±0.21 μB. This calculation leaves out the U, so its moments and gap differ from the ground state's.", "The easiest direction comes out as [110]. Spins along [1 −1 0] cost 0.0146 meV per magnetic atom more, and along c, the hardest, 0.0636. The barrier between the first two is K = 0.0095 MJ/m³, to within about 0.0005 from the k-points and their smearing. The order has less symmetry than the crystal, and this is for the domain whose spins are reversed by the shortest step along [1 −1 1] and kept by that along [111].", "Orbital moments within atomic spheres, in second variation, with the spins along [110] and then along [1 −1 0], and positive where parallel to the atom's spin: Ag 0.013 and 0.005; Cu 0.008 and 0.015 μB.", "In the calculated order, spins are opposed in all of the Cu–Cu pairs at 6.96 Å and in half at 7.07 Å. The real crystal's pattern can be another.", "The remaining notes are on the crystal's structure and ground state.", "In its magnetic order, a distortion strains the crystal by up to 1.2% and shifts atoms by up to 0.06 Å, which is averaged out in the structure that is given.", "The crystal comes out as a metal with its U, which suits insulators: a U favours moments, and an order of charges or orbitals that would open a gap can be missed."]}, "run_times": {"this_property": ["r²SCAN single point with force-theorem magnetic anisotropy, 4 runs (20 atoms, 108 k-points, spin-polarised): from 56 s to 9.1 min (864-point k-mesh for the non-self-consistent bands) on 16 vCPUs, summing to 19 min.", "pymatgen, Ewald sums of magnetic dipoles: 1 s on 4 vCPUs (AMD EPYC).", "Together these used 5.2 vCPU-hours."]}}